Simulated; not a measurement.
{"property": "core-level binding energies and their shifts (XPS)", "surface": "bare cubic TaN(100), distorted", "species": "SOCl2 (thionyl chloride), after a reaction on the surface. It is split into OS (bonded to the surface's Ta) and 2 × Cl (bonded to the surface's Ta). Within the adsorbate 2 S–Cl bonds opened.", "structure_from": "r²SCAN+rVV10 in our DFT code relaxed it, after a search with a learned potential. That search was for the whole adsorbate and met this product on the way, so other products may lie lower, and the barrier to it wasn't calculated. In that functional it lies at -8.25 eV from the clean slab and the free adsorbate.", "series": ["Core levels of the products of the adsorption of chlorinating gases on bare cubic TaN(100), distorted, changing the gas", "Core levels of the products of the adsorption of compounds of S on bare cubic TaN(100), distorted, changing the ligands"], "slab": "The slab was cut from the bulk crystal, with 3 atomic layers. The lowest is held at the bulk's places. The best arrangements from annealing with the learned potential PET-MAD-S were at most 0.01 eV lower in DFT. Here its cell has 48 Ta, 48 N, S, O and 2 Cl in all, on 1.54 nm², which makes 0.65 of the added species per nm². Real cubic TaN has vacancies. This perfect, thin slab distorts, which lifts one top N in four and lowers the energy by about 0.17 eV for each top Ta. That pattern is this cell's, not a measured one, and an adsorbate can change it. The clean face is metastable, as a rearranged form of a slab of 64 atoms lies about 0.9 eV lower in r²SCAN+rVV10.", "definition": "A binding energy is the energy that takes one electron out of that atom's core shell, with the other electrons relaxed and the nuclei held, as in the main line of an X-ray photoelectron spectrum (XPS). It counts from the Fermi level. For a shift from a gas, the clean face's work function is added. A shift is this line less the other, so that a positive one is a higher binding energy. Its initial-state part is the change in the depth of the shell's Kohn–Sham level without a hole, and its final-state part is the rest, which is negative where the hole is better screened. Satellites, multiplets and vibrations are left out.", "method": "Plane-wave PAW DFT in VASP 6.6.1, in r²SCAN, RPBE and PBEsol, all on that one structure, with a cutoff of 450 eV, real-space projectors, Gaussian smearing of 0.15 eV, a Γ-centred 3×3 mesh, and the Coulomb kernel cut off across the vacuum. The PAW files are Ta_pv, N_GW, S_GW, O and Cl_GW. Each energy is the difference of two self-consistent total energies, with and without the hole (ΔSCF). The hole is spherical and has no spin, and the rest of the core is frozen. The runs have no spin. The electron goes to the Fermi level. Our own classical correction, for a charge and its mirror image with the calculated dipole, takes out the repulsion of the hole's periodic images. Charges are Bader's, from critic2, and count the hole's own. They're only a rough guide to a shift, since a hole makes its atom's basin swell, and the border between two atoms of one element moves easily. So a species' gain of Bader electrons overstates what the hole draws from the slab, most of all where its atom is bonded to the surface. A bond here is a distance within about 0.4 Å of the sum of two covalent radii.", "scale": "The calculation gives only differences, so each functional is made to match one measured line of each element, which no shift depends on: Cl 2p3/2 at 207.39 eV in HCl gas (as given by Beach, 1985); S 2p3/2 at 170.2 eV in H2S gas (as given by Jolly, 1980); O 1s at 539.9 eV in H2O gas (as given by Ozaki et al., 2016); Ta 4f7/2 at 21.6 eV from the Fermi level in tantalum (as given by the X-Ray Data Booklet); N 1s at 405.52 eV in NH3 gas (as given by Jana and Herbert, 2023).", "known_errors": "Our lab check was on faces of metals, clean and with atoms or small molecules. r²SCAN missed 19 measured shifts of the substrate's own top atoms by 0.07 eV on average, or 20% of their mean size (RPBE by 0.06 eV and PBEsol by 0.06 eV), and by 0.1 at most, and had the right sign in 15 of the 15 of 0.2 eV or more. It missed 34 binding energies by 0.20 eV on average, or 0.05% (RPBE by 0.26 eV and PBEsol by 0.27 eV), and by 0.7 at most. In a change of those from one species or surface to another it missed by 0.29 eV, or 23% of the changes' mean size. That met our own marks. It had no case like this one, with such a species on this sort of substrate, so these values' errors may be larger. The scale of Ta is set in a metallic crystal, and carries over to other materials less well. On such scales r²SCAN's binding energies of gases were off from measurements by -0.1 to +0.1 eV for Sn, -1.2 to -0.3 eV for Ti, -1.1 to -0.3 eV for Cr, +0.3 to +0.4 eV for Fe and +0.2 to +0.9 eV for Co (at most 0.3%), and no other element was tested. A distance between such a line and another element's has that error too, and shifts between like compounds should be surer. On the molecules by which we chose the PAW files, r²SCAN's shifts differed on average from those of all-electron PySCF, whose whole core relaxes, by 0.09 eV for Cl (3%; 7 molecules; 0.03 eV in the final-state part alone), 0.29 eV for S (6%; 6 molecules; 0.05 eV in the final-state part alone), 0.03 eV for O (2%; 8 molecules; 0.05 eV in the final-state part alone), 0.19 eV for Ta (6%; 3 molecules; 0.07 eV in the final-state part alone) and 0.04 eV for N (1%; 8 molecules; 0.02 eV in the final-state part alone). In tests on Al, Cu or Ru, a line moved by 0.02 eV on average and 0.07 at most with the holes twice as far apart, at the same coverage (6 holes, in PBEsol); by 0.01 eV on average and 0.02 at most with a finer k-mesh (6 holes, in PBEsol); by 0.04 eV on average and 0.14 at most with a cutoff of 600 eV and exact projectors (6 holes, in r²SCAN). At the top of a tall species the holes' distance moved one by 0.11 eV. No thicker slab of a metal was tested. No shift of a surface species from a free molecule was checked against measurements, and such a one also has the error of the face's vacuum level. The lines are for this coverage, and include the field of the species in the other cells. In three PBEsol tests outside metals, a quarter of the coverage moved a line by 0.14 to 0.37 eV, or 14 to 27% of the species' change to the vacuum level. A line also depends on its structure: bonds 0.02 Å shorter moved one molecule's Hf 4f by 0.22 eV.", "substrate": {"about": "Its own lines are of a hole in a supercell of 128 atoms of the bulk crystal, at the slab's calculated lattice. The scales' crystals have lattices of their own, so even a pure metal's line can differ a little from the one that sets its scale.", "doubt": "Ta's levels in the clean slab's middle lie 0.8 eV higher than the bulk's, from the Fermi level in r²SCAN. So the slab is probably too thin, or too distorted, and its lines and shifts may be off by as much.", "binding_energy_eV": {"Ta 4f7/2": {"r²SCAN": 24.02, "RPBE": 23.92, "PBEsol": 23.89}, "N 1s": {"r²SCAN": 398.42, "RPBE": 398.45, "PBEsol": 398.64}}, "clean_face's_work_function_eV": {"r²SCAN": 3.28, "RPBE": 3.18, "PBEsol": 3.49}, "work_function_with_the_species_in_r²SCAN_eV": 4.53}, "lines": [{"line": "Cl 2p3/2", "atom": "Cl1", "which_is": "Cl, bonded to Ta of the surface", "atoms_like_it_with_itself": 2, "bond_lengths_ang": {"surface Ta": [2.38]}, "height_over_the_clean_face's_outermost_heavy_atom_ang": 1.8, "binding_energy_eV": {"r²SCAN": 198.29, "RPBE": 198.33, "PBEsol": 198.28}, "shifts": [{"from": "free SOCl2's Cl bonded to S", "eV": {"r²SCAN": -4.86, "RPBE": -4.82, "PBEsol": -4.66}, "initial-state_part_in_r²SCAN_eV": -2.74, "final-state_part_in_r²SCAN_eV": -2.12}], "in_r²SCAN": {"bader_charge_without_and_with_the_hole_e": [-0.64, 0.01], "species'_gain_of_bader_electrons_with_the_hole": 0.43, "correction_for_the_hole's_images_already_included_eV": -0.03}}, {"line": "S 2p3/2", "atom": "S2", "which_is": "S in OS, bonded to O, and to Ta of the surface", "atoms_like_it_with_itself": 1, "bond_lengths_ang": {"O": [1.68], "surface Ta": [2.44]}, "height_over_the_clean_face's_outermost_heavy_atom_ang": 1.8, "binding_energy_eV": {"r²SCAN": 162.13, "RPBE": 162.15, "PBEsol": 162.21}, "shifts": [{"from": "free SOCl2's S bonded to O and 2 Cl", "eV": {"r²SCAN": -8.98, "RPBE": -8.75, "PBEsol": -8.46}, "initial-state_part_in_r²SCAN_eV": -5.43, "final-state_part_in_r²SCAN_eV": -3.55}], "in_r²SCAN": {"bader_charge_without_and_with_the_hole_e": [0.09, 0.03], "species'_gain_of_bader_electrons_with_the_hole": 0.84, "correction_for_the_hole's_images_already_included_eV": 0.0}}, {"line": "O 1s", "atom": "O3", "which_is": "O in OS, bonded to S, and to Ta of the surface", "atoms_like_it_with_itself": 1, "bond_lengths_ang": {"S": [1.68], "surface Ta": [1.95]}, "height_over_the_clean_face's_outermost_heavy_atom_ang": 1.4, "binding_energy_eV": {"r²SCAN": 530.78, "RPBE": 530.76, "PBEsol": 530.91}, "shifts": [{"from": "free SOCl2's O bonded to S", "eV": {"r²SCAN": -5.08, "RPBE": -5.07, "PBEsol": -4.8}, "initial-state_part_in_r²SCAN_eV": -1.82, "final-state_part_in_r²SCAN_eV": -3.26}], "in_r²SCAN": {"bader_charge_without_and_with_the_hole_e": [-1.09, -0.71], "species'_gain_of_bader_electrons_with_the_hole": 0.75, "correction_for_the_hole's_images_already_included_eV": 0.0}}, {"line": "Ta 4f7/2", "atom": "Ta4", "which_is": "surface Ta bonded to 5 N, and to Cl of the species", "atoms_like_it_with_itself": 2, "bond_lengths_ang": {"N": [2.13, 2.21, 2.23, 2.27, 2.34], "species Cl": [2.38]}, "height_over_the_clean_face's_outermost_heavy_atom_ang": -0.5, "binding_energy_eV": {"r²SCAN": 24.12, "RPBE": 23.95, "PBEsol": 23.9}, "shifts": [{"from": "the substrate's own line", "eV": {"r²SCAN": 0.1, "RPBE": 0.03, "PBEsol": 0.01}, "initial-state_part_in_r²SCAN_eV": 0.01, "final-state_part_in_r²SCAN_eV": 0.09}], "in_r²SCAN": {"bader_charge_without_and_with_the_hole_e": [2.06, 1.56], "range_of_the_like_atoms'_initial-state_shifts_from_this_one_eV": [0.0, 0.09], "correction_for_the_hole's_images_already_included_eV": 0.0}}, {"line": "Ta 4f7/2", "atom": "Ta5", "which_is": "surface Ta bonded to 5 N, and to O of the species", "atoms_like_it_with_itself": 1, "bond_lengths_ang": {"N": [2.18, 2.19, 2.23, 2.34, 2.34], "species O": [1.95]}, "height_over_the_clean_face's_outermost_heavy_atom_ang": -0.5, "binding_energy_eV": {"r²SCAN": 24.12, "RPBE": 23.94, "PBEsol": 23.88}, "shifts": [{"from": "the substrate's own line", "eV": {"r²SCAN": 0.1, "RPBE": 0.02, "PBEsol": -0.01}, "initial-state_part_in_r²SCAN_eV": -0.04, "final-state_part_in_r²SCAN_eV": 0.14}], "in_r²SCAN": {"bader_charge_without_and_with_the_hole_e": [2.14, 1.67], "correction_for_the_hole's_images_already_included_eV": 0.0}}, {"line": "Ta 4f7/2", "atom": "Ta6", "which_is": "surface Ta bonded to 5 N, and to S of the species", "atoms_like_it_with_itself": 1, "bond_lengths_ang": {"N": [2.21, 2.22, 2.27, 2.29, 2.33], "species S": [2.44]}, "height_over_the_clean_face's_outermost_heavy_atom_ang": -0.5, "binding_energy_eV": {"r²SCAN": 23.71, "RPBE": 23.57, "PBEsol": 23.53}, "shifts": [{"from": "the substrate's own line", "eV": {"r²SCAN": -0.31, "RPBE": -0.35, "PBEsol": -0.36}, "initial-state_part_in_r²SCAN_eV": -0.42, "final-state_part_in_r²SCAN_eV": 0.11}], "in_r²SCAN": {"bader_charge_without_and_with_the_hole_e": [1.88, 1.37], "correction_for_the_hole's_images_already_included_eV": 0.0}}], "agreement_of_the_functionals": {"shifts_whose_sign_they_agree_on": 4, "shifts_whose_sign_they_disagree_on": 0, "other_shifts_within_0.1_eV_of_zero_in_one_or_more": 2, "their_mean_span": "0.21 eV, or 6% of the shifts' mean size"}, "clean_face's_top_atoms'_binding_energies_in_r²SCAN_eV": ["Ta bonded to 5 N, 0.7 Å deep: 23.85"], "structure": {"about": "In Å, with z along the outward normal. The atoms with lines are numbered, and the rest of the species and the slab's nearest atoms follow.", "cell_ang": [[12.409, 0.0, 0.0], [0.0, 12.409, 0.0], [0.0, 0.0, 17.0]], "atoms": ["Cl1 0.00 0.00 0.00", "S2 2.80 -3.93 -0.06", "O3 2.84 -5.57 -0.41", "Ta4 -0.24 -0.04 -2.37", "Ta5 2.98 -6.03 -2.31", "Ta6 3.00 -3.15 -2.37", "Cl -3.45 -3.16 -0.02", "N -1.81 -1.47 -2.18", "N 4.65 -4.63 -2.28", "N 1.30 -4.64 -2.53", "N 1.41 -1.51 -2.44", "N 4.44 -1.48 -2.18", "N 4.44 -7.71 -2.20", "N -1.71 1.63 -2.24", "N -0.16 0.20 -4.62", "N 2.93 -2.88 -4.67", "N 2.94 -6.33 -4.63", "N 1.40 1.63 -2.44", "N 1.37 -7.71 -2.39", "Ta -3.18 -3.06 -2.38", "Ta 4.29 -4.60 -4.51", "Ta -1.58 -1.53 -4.47", "Ta -0.26 -2.96 -2.55", "Ta 5.96 -2.98 -2.57", "Ta -3.24 0.11 -2.57", "Ta 6.00 -6.24 -2.58", "Ta 1.23 -1.51 -4.62", "Ta 1.56 -4.61 -4.65", "Ta 4.62 -1.53 -4.51", "Ta -1.85 1.57 -4.54", "N 7.61 -4.65 -2.48"]}, "run_times": ["the ground state of a slab in VASP, in PBEsol and then RPBE and then r²SCAN (100 atoms): 2,086 s on 16 vCPUs (Intel Xeon).", "a core hole of a slab in VASP, in PBEsol and then RPBE and then r²SCAN, 6 runs (100 atoms): 1,868 to 2,389 s each on 16 vCPUs (AMD EPYC, Intel Xeon)."]}